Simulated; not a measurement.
{"formula": "CrB2", "space_group": "P6/mmm", "property": "lattice thermal conductivity", "of": {"temperature_K": 300}, "method": {"name": "the phonons' Boltzmann equation with three-phonon, four-phonon and isotope scattering but none by electrons or spins, and wave-like tunnelling between branches, on forces from r²SCAN", "program": "The DFT code, phono3py 4.13 and FourPhonon 1.3, with our own scripts for the force constants", "known_error": "In our test on six metals, against the lattice's part in published calculations that have the electrons' scattering, three came within 15% and three were about 2 to 4 times too high, and four carbides and nitrides that we checked for their high values were 4 to 9 times too high."}, "notes": ["The conductivity is a mean over directions, for the perfect lattice as it is at 0 K, whether or not that survives to this temperature.", "The force constants were fitted to the forces in 78 randomly displaced supercells, without the long-range forces of Born charges, which need a gap.", "In r²SCAN the crystal has no gap, or one of under 0.1 eV. Heat that electrons carry, which is most of a good metal's, is left out, and so is their scattering of phonons. In our test, InAs, InSb and black phosphorus, whose calculated gaps are under 0.1 eV, came within 13% of their measured conductivities. Cu, TiC and θ-TaN came within 15% of the lattice's part in published calculations that have that scattering, but W was 4 times as high. Al was about 2 to 3.5 times as high as published even without it.", "The strongest bonds set the cubic forces' share, which says little of a loosely held atom.", "The carriers' medians are weighted by the heat that each mode carries, and that of the free path needn't be the product of the other two. These medians follow whichever modes still carry the heat, so more scattering can raise them.", "Branches are counted from the lowest at each wavevector.", "The phonons' mesh has 6,137 wavevectors, and a listed mode's share of the heat is that of all its equivalent wavevectors together. The modes nearest Γ also stand for the longer waves that the mesh misses, so their shares, and those of the lowest frequencies, depend on the mesh.", "The grains' walls are taken to scatter every phonon.", "The heat capacity and the diffusivity too are the vibrations' alone.", "The supercells' electrons are smeared by 0.2 eV, which weakens any anomaly that comes from the Fermi surface.", "Wavevectors q are in the reciprocal axes of the conventional cell.", "The remaining notes are on the crystal's structure and ground state.", "A non-collinear magnetic order, of which none was calculated, may be lower.", "r²SCAN can give a metal moments that are too large, or that the real one lacks, and can choose the wrong order."], "caution": "Some of these results are doubtful; see the notes after them.", "structure": {"cell": {"a": 2.964, "c": 3.082}, "sites": [["Cr", "1a", 0, 0, 0], ["B", "2d", "1/3", "2/3", 0.5]], "relaxed_in": "r²SCAN", "starting_structure": "a measured one from the Crystallography Open Database"}, "values": {"conductivity_W_per_m_K": 82, "conductivity_by_axis_W_per_m_K": {"a": 85, "b": 85, "c": 74}, "isotopically_pure_conductivity_W_per_m_K": 91, "conductivity_in_100_nm_grains_W_per_m_K": 28, "lattice_thermal_diffusivity_mm2_per_s": 25, "isochoric_heat_capacity_MJ_per_m3_K": 3.3, "heat_carriers": {"median_free_path_nm": 300, "median_speed_km_per_s": 5.9, "median_lifetime_ps": 53, "percent_of_heat_capacity_that_carries_half_the_heat": 0.74}, "frequency_below_which_heat_is_carried_cm-1": {"50%": 135, "90%": 281}, "percent_of_heat_by_frequency_cm-1": {"0 to 100": 21, "100 to 200": 62, "200 to 300": 8, "300 to 400": 0, "400 to 500": 1, "500 to 600": 6, "over 600": 2}, "percent_of_heat_by_branch": {"1": 17, "2": 32, "3": 42, "4": 0, "5": 1, "6": 3, "7 to 9": 5}, "modes_that_carry_the_most_heat": [{"branch": 3, "at": "q = (1/19, 0, 0)", "equivalent_wavevectors": 6, "frequency_cm-1": 73, "speed_km_per_s": 10, "lifetime_ps": 170, "percent_of_heat": 6.8}, {"branch": 3, "at": "q = (0, 0, 2/17)", "equivalent_wavevectors": 2, "frequency_cm-1": 111, "speed_km_per_s": 8.3, "lifetime_ps": 640, "percent_of_heat": 4.0}, {"branch": 3, "at": "q = (1/19, 1/19, 0)", "equivalent_wavevectors": 6, "frequency_cm-1": 122, "speed_km_per_s": 9.0, "lifetime_ps": 160, "percent_of_heat": 3.7}, {"branch": 3, "at": "q = (1/19, 1/19, 1/17)", "equivalent_wavevectors": 12, "frequency_cm-1": 127, "speed_km_per_s": 8.4, "lifetime_ps": 85, "percent_of_heat": 3.3}, {"branch": 2, "at": "q = (1/19, 1/19, 2/17)", "equivalent_wavevectors": 12, "frequency_cm-1": 108, "speed_km_per_s": 5.6, "lifetime_ps": 200, "percent_of_heat": 3.0}, {"branch": 2, "at": "q = (1/19, 0, 0)", "equivalent_wavevectors": 6, "frequency_cm-1": 48, "speed_km_per_s": 6.9, "lifetime_ps": 140, "percent_of_heat": 2.6}, {"branch": 3, "at": "q = (2/19, 0, 1/17)", "equivalent_wavevectors": 12, "frequency_cm-1": 142, "speed_km_per_s": 8.0, "lifetime_ps": 78, "percent_of_heat": 2.5}, {"branch": 2, "at": "q = (1/19, 0, 1/17)", "equivalent_wavevectors": 12, "frequency_cm-1": 60, "speed_km_per_s": 6.4, "lifetime_ps": 88, "percent_of_heat": 2.3}], "heat_capacity_weighted_anharmonic_linewidth_percent_of_frequency": 0.62, "cubic_forces_at_classical_thermal_displacements_percent_of_harmonic": 14, "four_phonon_percent_of_heat_carrying_phonons_scattering": 5, "tunnelling_percent_of_conductivity": 0}, "measured": ["Measured: thermal conductivity 20.5 W/(m K) (hexagonal, ceramic, 298 K).", "Measured: thermal conductivity 22.4 W/(m K) (293 K).", "Measured: thermal conductivity 31.8 W/(m K) (hexagonal, 298 K).", "Measured: thermal conductivity 22.3 W/(m K) (293 K).", "Measured: thermal conductivity 20.5 W/(m K) (AlB2 type).", "Measured: thermal conductivity 22 W/(m K) (ceramic, 298 K, pressed and sintered).", "Measured: thermal conductivity 32 W/(m K) (hexagonal).", "Measured: thermal conductivity 22.38 W/(m K) (298 K)."], "ground_state": {"method": "r²SCAN", "program": "dft", "energy_above_hull_meV_per_atom": 0, "magnetic_order": "antiferromagnetic"}, "notes_on_the_results": {"notes": ["Its phonons live so long that scattering by electrons, which is left out, may well dominate. So the conductivity may be several times too high, and fall too fast with temperature.", "The forces are those of its antiferromagnetic order at 0 K. Its spins then have less symmetry than the crystal, so the fit averages the force constants over their domains, and misses the harmonic forces by 4.5%. Heat that the spins carry is left out, and so is their scattering of phonons.", "The conductivity would be 6% higher without four-phonon scattering, and 3% lower in the relaxation-time approximation.", "Our own correction for the longest sound waves, which phono3py's mesh samples poorly, gives 9% of the conductivity.", "A separate calculation of its harmonic spectrum, by frozen waves, found no imaginary mode at its own wavevectors.", "The remaining notes are on the crystal's structure and ground state.", "In its magnetic order, a distortion strains the crystal by up to 0.5%, which is averaged out in the structure that is given."]}, "run_times": {"this_property": ["Drawing of randomly displaced supercells: 1 s on 4 vCPUs (AMD EPYC).", "r²SCAN single point, 82 runs (spin-polarised): from 14 s (18 atoms, 120 k-points) to 93 s (30 atoms, 90 k-points) on 16 vCPUs, summing to 49 min.", "phono3py and FourPhonon, phonon Boltzmann transport with three-phonon scattering and randomly sampled four-phonon processes, after a fit of force constants to given forces (3 atoms, 6,137 three-phonon q-points): 7.8 min on 16 vCPUs (AMD EPYC).", "Together these used 15 vCPU-hours."]}}